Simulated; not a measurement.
{"step": "H2* → 2 H*", "covered_by": "Cl*, 14 in the cell, or 10.3 a nm²", "face": "C54-TiSi₂(111)", "about": "Part of a network of reactions for the thermal atomic layer deposition of TiSi2 on itself. The slab was cut from the crystal at rev-vdW-DF2's lattice (a = 4.805, b = 8.267, c = 8.541 Å), and is 6.9 Å thick, with its lowest 42% of atoms held and Si outermost. In rev-vdW-DF2 it had the lowest surface energy of 26 endings of 9 low-index faces that aren't polar, each in its smallest cell, at chemical potentials midway between those of the film's equilibria with its two neighbouring solids. In rev-vdW-DF2's tests of this slab with Cl, CO and an adatom, a finer k-mesh than the energies' moved an energy of adsorption by up to 0.01 eV (1.1%), a wider cell (where the site was the same) by 0.006 eV (0.5%), and more held layers by 0.04 eV (3.5%), where the percentages are of those energies' mean size. The film is taken to be this form of the crystal, though it may grow in another, or be amorphous.", "method": "Plane-wave PAW DFT in our DFT code. rev-vdW-DF2 made the structures and vibrations, from starts that learned potentials proposed, and r²SCAN+rVV10, optB88-vdW and RPBE are single points on those structures. optB88-vdW is close kin to rev-vdW-DF2, so their agreement shows little. RPBE has no dispersion, so it binds large fragments too weakly, to the slab and to each other. A star marks what is adsorbed. Energies are electronic, with no zero-point energy unless they say so. PET-MAD ran with D3 dispersion. The slab is Ti24Si48, with its lowest 30 atoms held, in a cell of 1.36 nm² by 22.5 Å, with a dipole correction. Its k-mesh is 2×2 shifted for structures and 3×3 for energies, which are extrapolated from a Gaussian smearing of 0.2 eV. Each energy had a search for lower electronic states. rev-vdW-DF2's also tested for a magnet, and the other methods have spin only where it found one. In a bond or a structure the slab's atoms are marked (s) and the layer's (l), and z is from the slab's highest atom under the layer alone. Atoms count as bonded within 1.22 times the sum of their covalent radii plus 0.1 Å, and hollows of different stacking aren't told apart. Wavenumbers are with the slab held still, so by the reduced mass the stretch of a bond to one of its atoms is too low, by up to about half where that atom is much the lighter. The layer is held still too, so the stretch of a heavy atom's bond to one of its light atoms can be several times too low. The layer's copies are spectators, and whatever the equation names is added to them. Every structure has that same count, which stay whole on the slab but are arranged anew, and its energy is taken against the layer alone, as its own search arranged it, which needn't be the lowest way. What is added can squeeze the spectators into the rest of a small cell, which can cost more than on a wide face at this coverage. Only a metal atom that is added, bare or in a complex, may bond to spectators, and not if one of its ligands is their like. Any other bond to one counts as another species, and so as another step. Whether such a layer would form, or last at a process's temperature, isn't tested here. Each reactant and product is at its lowest found, in a cell of its own with the whole layer. But H2* was sought by landing the free molecule, so a lower form may lie behind a barrier. A path may pass through such a form, and the values still count from the given one.", "the_layer_alone_in_rev-vdW-DF2": {"copies_by_their_bonds": {"Cl to 1 Si and 1 Ti": 6, "Cl to 1 Si": 6, "Cl to 1 Si and 2 Ti": 2}, "it_rebuilds_the_face": "It moves atoms of the slab by up to about 1.6 Å."}, "search": "The learned potential PET-MAD began 18 scans and 40 guesses with the bonds half made, tried tops in 128 further arrangements of the spectators, and refined the lowest. Another search began from a low pose of H2* that DFT had relaxed. DFT tried only the lowest few paths, and a lower one may exist. Moves between sites, of the spectators too, are taken to be faster than the step.", "known_errors": ["Against 15 barriers of small molecules on Ru, Rh, Ir and NiAl, derived from measurements (three are those of functionals that match molecular beams, one of them RPBE), the mean absolute error was 0.41 eV (46% of the mean size) in rev-vdW-DF2, 0.50 (55%) in r²SCAN+rVV10, 0.35 (39%) in optB88-vdW and 0.16 (18%) in RPBE. On average rev-vdW-DF2 put the 7 from the gas 0.56 eV (77%) too low, the 5 splittings on the surface 0.29 eV (31%) too low and the 3 recombinations 0.28 eV (22%) too high. In rev-vdW-DF2, 29 differences between them of over 0.2 eV (0.87 on average) were 58% off, and 86% had the right sign. So rev-vdW-DF2 missed our pass mark (0.2 eV and 25%, with differences under 50% off and 85% right in sign). RPBE met it. Trends between faces are barely tested. No measured case had a halogen, a precursor or a large ligand, or was on Mo or a silicide.", "That check is of clean faces. Among spectators only two values were checked, water's binding among O on Ru and CO's barrier to burning among O on Rh (with 0.44 of a layer, against the measured 0.5), and the mean absolute error was 0.18 eV (20% of the mean size) in rev-vdW-DF2, 0.33 (37%) in r²SCAN+rVV10, 0.18 (21%) in optB88-vdW and 0.27 (30%) in RPBE. These are too few for a pass.", "A lower arrangement may exist. A fragment that is no step's reactant has seldom had such a start.", "Of 161 random states and tops on covered faces, a search twice as long from another seed found one lower by over 0.1 eV for 29 (18%), by 1.12 eV at most, and only a higher one for 25. It found one for 1 of the 2 that had none.", "In 14 random cases with no spin in the narrower cells, VASP's r²SCAN+rVV10 gave the saddles' heights over their two ends within 0.008 eV of this program's on average (1.0% of their mean size), and 0.04 eV at worst."], "outcome": "The top is a saddle that was converged on DFT's forces, with a negative curvature along its mode. DFT relaxations from its two sides gave the structures before and after it. Those could stop at 0.05 eV/Å, so either may be a shelf and no true minimum.", "top_above_the_reactants_eV": {"covered": {"r²SCAN+rVV10": 0.42, "optB88-vdW": 0.51, "RPBE": 0.64}, "clean": {"rev-vdW-DF2": 0.13, "r²SCAN+rVV10": 0.09, "optB88-vdW": 0.15, "RPBE": 0.21}}, "top_above_the_free_molecule_eV": {"covered": {"r²SCAN+rVV10": 0.35, "optB88-vdW": 0.39, "RPBE": 0.67, "signs": "agree"}, "clean": {"rev-vdW-DF2": 0.08, "r²SCAN+rVV10": 0.05, "optB88-vdW": 0.08, "RPBE": 0.22}}, "top_above_the_products_eV": {"covered": {"r²SCAN+rVV10": 1.06, "optB88-vdW": 0.88, "RPBE": 0.87}, "clean": {"rev-vdW-DF2": 0.6, "r²SCAN+rVV10": 0.67, "optB88-vdW": 0.58, "RPBE": 0.47}}, "reaction_energy_eV": {"covered": {"r²SCAN+rVV10": -0.64, "RPBE": -0.23, "signs": "agree"}, "clean": {"rev-vdW-DF2": -0.47, "r²SCAN+rVV10": -0.58, "optB88-vdW": -0.43, "RPBE": -0.26}}, "rise_of_the_top_from_the_clean_face_eV": {"r²SCAN+rVV10": 0.3, "optB88-vdW": 0.31, "RPBE": 0.45, "signs": "agree"}, "rates": {"about": "By transition-state theory, at kT/h over the highest in free energy of the top and the two sides, with no tunnelling, diffusion or count of equivalent paths. Where two fragments meet, a constant is per site, and is to be multiplied by both coverages. The adsorbate's atoms vibrate harmonically on a rigid slab, with imaginary modes and those under 50 cm⁻¹ raised to that, which understates the entropy of what is loosely bound. They leave out the layer's own vibrations and the entropy of its arrangements.", "°C": [200, 300, 400], "forward": {"rev-vdW-DF2_zero_point_change_to_the_top_eV": 0.01, "rev-vdW-DF2_prefactor_over_the_top_at_300_°C_per_s": "1.8e+10", "log10_rate_constant_per_s": {"rev-vdW-DF2": [5.5, 6.2, 6.7], "r²SCAN+rVV10": [5.8, 6.5, 6.9], "optB88-vdW": [4.9, 5.7, 6.3], "RPBE": [3.5, 4.6, 5.3], "range": [2.3, 1.9, 1.6], "range_without_RPBE": [0.9, 0.8, 0.6]}}, "backward": {"rev-vdW-DF2_zero_point_change_to_the_top_eV": -0.06, "rev-vdW-DF2_prefactor_over_the_top_at_300_°C_per_s": "1.1e+13", "log10_rate_constant_per_s": {"rev-vdW-DF2": [4.1, 5.7, 6.8], "r²SCAN+rVV10": [2.3, 4.2, 5.6], "optB88-vdW": [4.2, 5.8, 6.9], "RPBE": [4.3, 5.9, 7.0], "range": [2.0, 1.7, 1.4], "range_without_RPBE": [1.9, 1.6, 1.3]}}, "from_the_gas": {"about": "Of an ideal gas that is trapped at every collision, and then either leaves or takes this step, on 15 sites a nm². It assumes a free way to where the path begins, which may be a ready hole in the layer, so the real chance may be orders of magnitude lower.", "collisions_per_site_and_s_at_10_Pa": [57000.0, 52000.0, 48000.0], "log10_chance_per_collision_if_the_way_in_is_free": {"rev-vdW-DF2": [-5.9, -5.2, -4.7], "r²SCAN+rVV10": [-5.8, -5.1, -4.6], "optB88-vdW": [-6.2, -5.5, -4.9], "RPBE": [-9.2, -7.9, -7.0], "range": [3.4, 2.8, 2.4], "range_without_RPBE": [0.4, 0.4, 0.3]}}}, "in_rev-vdW-DF2": {"apart": {"H2*": "it lies clear of the slab", "H*": "H to 2 Si"}, "along_the_path": {"before": {"eV_against_the_top_on_the_structures_mesh": -0.13, "parting_H1–H2_Å": 0.85, "bonded": "H to 1 Ti (×2)"}, "top": {"eV_against_the_top_on_the_structures_mesh": 0.0, "parting_H1–H2_Å": 1.14, "bonded": "H to 1 Si and 1 Ti; H to 1 Ti"}, "after": {"eV_against_the_top_on_the_structures_mesh": -0.35, "parting_H1–H2_Å": 2.05, "bonded": "H to 1 Si and 1 Ti (×2)"}}, "at_the_top": {"bonds_to_the_slab_Å": {"H1–Si(s)": [1.76], "H1–Ti(s)": [1.88], "H2–Ti(s)": [1.8]}, "bader_charges_e": {"H1": -0.25, "H2": -0.21}, "work_function_eV": {"the_layer_alone": 5.49, "with_it": 5.49}, "wavenumbers_cm-1": "825i 479 659 1055 1292 1556", "to_the_nearest_spectators_Å": ["H2–Cl(l) 2.76", "H1–Cl(l) 2.80", "H2–Cl(l) 2.85"], "structure_Å": "H1 0.00 0.00 0.10; H2 -0.07 -1.09 -0.23; Ti(s) -0.82 -0.18 -1.58; Si(s) 1.07 1.29 -0.45; Cl(l) 2.31 -1.62 1.08; Cl(l) -2.79 -0.18 -0.06; Cl(l) 0.47 -3.89 -0.18"}}, "notes": ["On the clean face, the reactants are still whole on both sides of the saddle, so it only changes how they're bound.", "The two faces' tops are bound in unlike ways, so their difference includes a change of path."], "doubts": ["Some of these results are doubtful; see the notes after them."], "notes_on_the_results": {"doubts": ["H2*, with the layer, moves an atom of the slab by about 1.91 Å, so it doesn't simply lie on the face as that was cut.", "In rev-vdW-DF2 3 of 5 starts of H2* didn't stay as they were. The lowest of those moved an atom of the surface by 2.3 Å, 0.09 eV below the given state, which may be short-lived.", "H*, with the layer, moves an atom of the slab by about 2.08 Å, so it doesn't simply lie on the face as that was cut.", "In rev-vdW-DF2 1 of 4 starts of H* didn't stay as they were. The lowest of those moved an atom of the surface by 2.3 Å, 0.01 eV below the given state, which may be short-lived.", "The top, with the layer, moves an atom of the slab by about 2.13 Å, so it doesn't simply lie on the face as that was cut."]}, "run_times": ["a search for a fragment's layers with the learned potential PET-MAD (96 atoms): 2,036 s on 16 vCPUs (AMD EPYC).", "anneals by molecular dynamics, and relaxations with a learned potential, and not DFT (86 atoms): 77 s on one shared H100.", "relaxations with a learned potential, and not DFT (86 atoms): 2 s on one shared H100.", "rev-vdW-DF2 relaxation of a slab in our DFT code, 5 runs (86 atoms): 74 to 149 s each on 16 vCPUs (AMD EPYC, Intel Xeon).", "rev-vdW-DF2 single point on a slab in our DFT code, with a search for lower electronic states, 5 runs (86 to 88 atoms): 45 to 362 s each on 16 vCPUs (AMD EPYC, Intel Xeon).", "a search for a fragment's poses with the learned potential PET-MAD (74 atoms): 124 s on 16 vCPUs (AMD EPYC).", "a search for a step's saddles with the learned potential PET-MAD, 3 runs (74 to 88 atoms): 1,091 to 3,450 s each on 16 vCPUs (AMD EPYC).", "a search for a fragment's poses among spectators with the learned potential PET-MAD (88 atoms): 1,855 s on 16 vCPUs (Intel Xeon).", "rev-vdW-DF2 search for a saddle and its ends in our DFT code, with the learned potential PET-MAD choosing the steps, 2 runs (88 atoms): 746 to 1,313 s each on 16 vCPUs (AMD EPYC, Intel Xeon).", "r²SCAN+rVV10 single point on a slab in our DFT code, with a search for lower electronic states, 3 runs (86 to 88 atoms): 164 to 284 s each on 16 vCPUs (AMD EPYC, Intel Xeon).", "optB88-vdW single point on a slab in our DFT code, with a search for lower electronic states, 3 runs (86 to 88 atoms): 30 to 46 s each on 16 vCPUs (AMD EPYC).", "RPBE single point on a slab in our DFT code, with a search for lower electronic states, 3 runs (86 to 88 atoms): 25 to 59 s each on 16 vCPUs (AMD EPYC, Intel Xeon).", "rev-vdW-DF2 force constants of an adsorbate by finite differences in our DFT code (88 atoms): 135 s on 16 vCPUs (AMD EPYC)."]}